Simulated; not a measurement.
{"formula": "Sc2Ge2O7", "space_group": "C2/m", "property": "vacancy", "of": {"defect": "O vacancy", "site": ["O", "2c", 0, 0, 0.5], "charge": 0}, "method": {"name": "r²SCAN supercell, relaxed in a fixed cell", "program": "dft", "known_error": "In 25 pure metals the vacancy's energy was 0.3 eV from the measured one on average and up to 1.1 eV off, and O's in twelve oxides 0.8 eV and up to 1.9; no alloy or metallic compound was checked, and of magnetic compounds only two oxides, whose O vacancies were 0.3 and 0.9 eV too high."}, "notes": ["It is in a supercell of 88 atoms that repeats every 10.6 Å.", "In the compound the chemical potential of O is at most its element's, and wherever it is lower, the vacancy costs less by as much.", "Only the neutral defect was calculated, though in a crystal with a gap a charged one may cost less.", "An element's sites are numbered in the order in which the structure lists them.", "The remaining notes are on the crystal's structure and ground state.", "The gap in r²SCAN is typically 20 to 30% too narrow, by our tests."], "structure": {"cell": {"a": 6.569, "b": 8.696, "c": 4.921, "beta": 102.68}, "sites": [["Sc", "4g", 0, 0.3093, 0], ["Ge", "4i", 0.2369, 0, 0.4039], ["O", "2c", 0, 0, 0.5], ["O", "4i", 0.4128, 0, 0.7296], ["O", "8j", 0.2382, 0.1669, 0.2046]], "relaxed_in": "r²SCAN", "starting_structure": "a calculated one from the Open Quantum Materials Database"}, "values": {"formation_energy_with_its_atom_put_in_its_element_eV": 3.05, "the_same_with_no_atom_moved_eV": 4.59, "element_as": "O₂ molecules", "change_of_net_moment_muB": 0.0}, "ground_state": {"method": "r²SCAN", "program": "dft", "energy_above_hull_meV_per_atom": 11, "magnetic_order": "none"}, "notes_on_the_results": {"notes": ["Of the sites that DFT relaxed, the cheapest is O1.", "Relaxing moves the nearest atoms: 2 Ge by 0.43 Å inwards on average. The distances that shorten by 0.4 Å or more, to under 3.6 Å, are 1 Ge–Ge from 3.45 to 2.58 Å and 2 Ge–O from 4.17 to 3.55 Å.", "The crystal's gap in r²SCAN is 5.07 eV, and the vacancy leaves 2.0 electrons in it, about 0.5 eV above the valence band.", "A learned potential (PET-OMat) finds the crystal itself ready to distort, which may be its own error, so DFT started from the undistorted crystal. Other minima weren't looked for, and one may be lower. Also relaxed: O3, 1.11 eV higher (its largest move is O's 0.56 Å, its shortest new contact is O–Sc at 2.94 Å and its highest filled level lies about 1.3 eV above the valence band); O2, 1.38 eV higher (its largest move is O's 0.38 Å and its highest filled level lies about 1.3 eV above the valence band).", "The remaining notes are on the crystal's structure and ground state.", "The crystal lies 11 meV per atom above another structure of this formula, one from the Materials Project in space group Fd-3m."]}, "run_times": {"this_property": ["The learned potential PET-OMat, relaxations of a supercell with a vacancy (87 atoms, 3 defect positions): 2.0 min on 16 vCPUs (AMD EPYC).", "r²SCAN relaxation in a fixed cell, 4 runs (9 k-points): from 26 s (88 atoms, 6 steps) to 96 s (87 atoms, 10 steps) on 16 vCPUs (AMD EPYC), summing to 3.5 min.", "r²SCAN single point, 9 runs: from 21 s (87 atoms, 9 k-points) to 53 s (87 atoms, 9 k-points, spin-polarised) on 16 vCPUs (AMD EPYC), summing to 5.5 min.", "r²SCAN single point, 2 runs (11 atoms): 6 s (72 k-points) and 8 s (128 k-points) on 4 vCPUs (AMD EPYC).", "Together these used 2.9 vCPU-hours.", "Its runs, timed or not, include those on the perfect crystal, but not any shared ones behind its element's energy."]}}